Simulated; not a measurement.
{"formula": "Ba2CaIn2O6", "space_group": "I4/mmm", "property": "relaxed structure and formation energy", "method": {"name": "r²SCAN", "program": "dft", "known_error": "On oxides and halides in our tests, it missed measured formation enthalpies by 0.07 eV per atom and volumes by 1% on average. Its competing phases and elements may have used any of our builds. Put on one zero, their energies agreed within 0.13 meV per atom in nine of ten, but about one magnetic run in fifty ended in another state."}, "notes": ["A learned potential took the relaxation's first steps, and DFT finished it. No distortion of lower symmetry was looked for, except any that an order of spins or orbitals brings, so the crystal may be unstable against one.", "The hull is built from a list of measured and predicted phases of these elements, in the same method. Most of those were relaxed by a learned potential and then loosely by DFT, which in a few left the potential's cell as it was.", "A label such as O1 counts that element's sites, in the structure's order.", "The formation energy is relative to bcc Ba, fcc Ca, tetragonal In and O₂ molecules.", "Our list of phases has no other structure of this formula, so none was compared.", "The gap of an oxide of Zn, Cd, In or tetravalent Sn in r²SCAN is often half the real one."], "structure": {"cell": {"a": 4.124, "c": 20.668}, "sites": [["Ba", "4e", 0, 0, 0.1803], ["Ca", "2a", 0, 0, 0], ["In", "4e", 0, 0, 0.4074], ["O", "4e", 0, 0, 0.3054], ["O", "8g", 0, 0.5, 0.0725]], "relaxed_in": "r²SCAN", "before_relaxation": {"source": "a calculated one from the Open Quantum Materials Database", "space_group": "I4/mmm", "cell": {"a": 4.138, "c": 20.768}, "sites": [["Ba", "4e", 0, 0, 0.1802], ["Ca", "2a", 0, 0, 0], ["In", "4e", 0, 0, 0.4074], ["O", "4e", 0, 0, 0.3049], ["O", "8g", 0, 0.5, 0.0717]]}}, "values": {"formation_energy_eV_per_atom": -2.447, "energy_above_hull_meV_per_atom": 35, "cohesive_energy_eV_per_atom": 4.99, "band_gap_eV": 1.52, "gap_is_direct": false, "least_direct_gap_eV": 2.21, "density_g_per_cm3": 6.05, "volume_Å3_per_atom": 15.98, "magnetic_order": "none", "dimensions_of_bonding": 3, "is_polar": false, "nearest_neighbours_Å": {"In–O": 2.1, "Ca–O": 2.55, "Ba–O": 2.58}, "neighbours": {"Ba": "9 O (1 at 2.58, 4 at 2.93 and 4 at 3.04 Å)", "Ca": "8 O at 2.55 Å [CaO₈ cube]", "In": "5 O (4 at 2.10 and 1 at 2.11 Å) [InO₅ square pyramid]", "O1": "1 In at 2.11 Å and 5 Ba (1 at 2.58 and 4 at 2.93 Å)", "O2": "2 In at 2.10 Å (157° apart), 2 Ca at 2.55 Å and 2 Ba at 3.04 Å"}, "shortest_distances_of_other_pairs_Å": {"Ba–In": 3.43, "Ca–In": 3.49, "Ba–Ca": 3.73, "In–In": 3.83}, "lowest_mixture_of_other_formulas": [{"formula": "Ba3In2O6", "space_group": "I4/mmm", "share_of_atoms": 0.5, "formation_energy_eV_per_atom": -2.413, "structure_is_from": "the Materials Project"}, {"formula": "BaIn2O4", "space_group": "P2_1/m", "share_of_atoms": 0.318, "formation_energy_eV_per_atom": -2.17, "structure_is_from": "OQMD"}, {"formula": "CaO", "space_group": "Fm-3m", "share_of_atoms": 0.182, "formation_energy_eV_per_atom": -3.219, "structure_is_from": "the Materials Project"}], "energy_above_that_mixture_meV_per_atom": 35}, "notes_on_the_results": {"notes": ["Through its 9 O, Ba shares faces with 4 Ba, 1 Ca and 4 In, edges with 4 Ba, and corners with 4 Ba, 4 Ca and 1 In. Through its 8 O, Ca shares faces with 2 Ba, edges with 4 Ca and 8 In, and corners with 8 Ba. Through its 5 O, In shares faces with 4 Ba, edges with 4 Ca, and corners with 1 Ba and 4 In (In–O–In 157°).", "No moments survive from a start with parallel spins.", "The band gap is indirect, from the zone-boundary point k = (0.5, 0.5, 0.5) to Γ. The least direct gap lies at Γ. Here k is in the reciprocal axes of the conventional cell."]}, "run_times": {"relaxation_and_ground_state": ["The learned potential PET-MAD, first guess at the structure, which DFT may not use (11 atoms): 10 s on 4 vCPUs (Intel Xeon).", "r²SCAN single point, 2 runs (11 atoms): 9 s (243 k-points) and 10 s (64 k-points, spin-polarised) on 4 vCPUs (AMD EPYC).", "r²SCAN relaxation (11 atoms, 64 k-points, 5 steps): 9 s on 4 vCPUs (AMD EPYC).", "r²SCAN single point with band energies, 2 runs (11 atoms, 64 k-points): 8 s (bands at 14 k-points) and 11 s (bands at 52 k-points) on 4 vCPUs (AMD EPYC).", "Together these used 3.8 vCPU-minutes."]}}